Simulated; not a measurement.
{"formula": "RhPt3", "space_group": "Cmmm", "property": "orbital make-up of the electronic states", "method": {"name": "r²SCAN, with Löwdin's projections of the states", "program": "our DFT code", "known_error": "In our tests on 61 crystals, our DFT code and VASP agreed within 0.05 eV on a centre and 1 point on a share nine times in ten, but another choice of orbitals often changes a share by 10 to 60% of itself, and typically moves a centre by 0.1 eV, or by 0.3 for an early metal's d and 0.7 for a metal's p."}, "notes": ["Our DFT code projects the states on free atoms' orbitals, made orthogonal by Löwdin's method, and our own script averages over energy, so counts and shares are approximate.", "A shell's centre is the mean energy of the middle 80% of its filled states, over all its element's atoms, and its marks are the means around their 10% and 90% points. Its count includes its share of the bonds, so a formally empty shell has one too.", "Energies are from the Fermi level, and states are counted down to −12 eV. A shell may have gaps between its marks, so its centre is a mean and needn't be a level. Weight in a distant band can pull a mark far out, and the centre too.", "Densities of states are of both spins, and are converged to about 5%, except beside narrow peaks and in dips. Those at the Fermi level are averaged over about 0.1 eV, so beside a steep edge they take in its tail.", "The rest of the states lies in shells that aren't named, such as most elements' outer s, or in no orbital, as between the atoms. Most metals' empty p shells aren't projected on, so their neighbours' counts and shares take in part of that weight.", "These states are calculated without spin–orbit coupling, which would split Pt 5d.", "The remaining notes are on the crystal's structure and ground state.", "The magnetic orders were compared without spin–orbit coupling, which is strong on Rh, and can change which is lowest."], "caution": "The crystal's structure or ground state is in some doubt; see the notes after the results.", "values": {"filled_shells": {"Rh 4d": {"electrons_per_atom": 8.2, "centre_eV": -2.6, "lower_mark_eV": -5.6, "upper_mark_eV": -0.4}, "Pt 5d": {"electrons_per_atom": 8.9, "centre_eV": -3.61, "lower_mark_eV": -6.2, "upper_mark_eV": -0.8}}, "states_at_the_fermi_level_per_eV_per_atom": 1.42, "mean_states_per_eV_per_atom_in_ranges_from_the_fermi_level": {"−1.5 to 0 eV": 1.3, "−0.3 to 0 eV": 1.61, "0 to 0.3 eV": 1.34, "0 to 1.5 eV": 0.7}, "shares_at_the_fermi_level_percent": {"Pt 5d": 62, "Rh 4d": 34, "the rest": 4}, "states_at_the_fermi_level_per_eV_per_atom_of_its_element": {"Rh 4d": 1.91, "Pt 5d": 1.18}}, "structure": {"cell": {"a": 5.533, "b": 7.835, "c": 2.764}, "sites": [["Rh", "2a", 0, 0, 0], ["Pt", "2b", 0.5, 0, 0], ["Pt", "4f", 0.25, 0.25, 0.5]], "relaxed_in": "r²SCAN", "starting_structure": "a calculated one from the Alexandria database"}, "ground_state": {"method": "r²SCAN", "program": "our DFT code", "energy_above_hull_meV_per_atom": 18, "magnetic_order": "ferromagnetic"}, "notes_on_the_results": {"notes": ["Within 1.5 eV of the Fermi level the density of states, per eV and atom and averaged over about 0.1 eV, is highest (1.66) at −0.20 eV. Within 1.5 eV of the Fermi level it is lowest (0.26) at the upper end of that range.", "The remaining notes are on the crystal's structure and ground state.", "The crystal lies 18 meV per atom above another structure of this formula, one from the Materials Project in space group I4/mmm.", "DFT often gives a metal weak moments that the real one lacks, so this one's may not be real.", "Spin–orbit coupling takes the ground state's largest spin moment from 0.79 to 0.42 μB."]}, "run_times": {"this_property": ["Our DFT code, r²SCAN single point with density of states, 2 runs (4 atoms, 5,400-point k-mesh for the density of states, spin-polarised): 21 s (832 k-points) and 56 s (2,736 k-points) on 16 vCPUs."]}}